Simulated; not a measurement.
{"formula": "SrLaAuSe3", "space_group": "Cmcm", "property": "infrared spectrum", "method": {"name": "r²SCAN+rVV10, from the harmonic vibrations at Γ and the Born charges, with the response to a field in r²SCAN", "program": "dft", "known_error": "In our tests of r²SCAN on 200 measured infrared and Raman lines of 41 crystals, half of the frequencies were within 1.6% and nine in ten within 7%, soft ones worst, but no intensity was compared with a measurement."}, "notes": ["By symmetry, the optical modes are 5Ag + 4B1g + B2g + 5B3g, seen in Raman spectra alone; 6B1u + 6B2u + 4B3u, seen in infrared spectra alone; and 2Au, seen in neither.", "Only a few kinds of bond are examined in naming a mode's motion, so it may also stretch others.", "The lines are at their harmonic, transverse frequencies. Stability away from Γ wasn't calculated. Intensities are areas, averaged over directions and for a mole of the formula as it's written. A relative one has the largest as 100, and is null where symmetry forbids the line. Brackets give the direction of the field that is absorbed. Only the main shares of the kinetic energy are given.", "The values leave out spin–orbit coupling.", "The remaining notes are on the crystal's structure and ground state.", "The gap in r²SCAN+rVV10 is typically 20 to 30% too narrow, by our tests."], "caution": "Some of these results are doubtful; see the notes after them.", "structure": {"cell": {"a": 4.232, "b": 13.794, "c": 11.022}, "sites": [["Sr", "4c", 0, 0.2445, 0.25], ["La", "4a", 0, 0, 0], ["Au", "4c", 0, 0.5301, 0.25], ["Se", "4c", 0, 0.9097, 0.25], ["Se", "8f", 0, 0.3521, 0.5657]], "relaxed_in": "r²SCAN+rVV10", "starting_structure": "a calculated one from the Alexandria database"}, "values": {"infrared_active_lines": 16, "strongest_line_cm-1": 128, "its_intensity_km_per_mol": 333, "total_intensity_km_per_mol": 1295, "highest_polar_longitudinal_frequency_cm-1": 197, "lines": [{"frequency_cm-1": 21, "symmetry": "B3u (∥ a)", "relative_intensity": 2, "raman_active": false, "kinetic_energy": "Au 66%, Se 20%"}, {"frequency_cm-1": 23, "symmetry": "B1g", "relative_intensity": null, "raman_active": true, "kinetic_energy": "Au 96%"}, {"frequency_cm-1": 41, "symmetry": "B1u (∥ c)", "relative_intensity": 4, "raman_active": false, "kinetic_energy": "La 34%, Se 32%, Sr 31%"}, {"frequency_cm-1": 44, "symmetry": "Ag", "relative_intensity": null, "raman_active": true, "kinetic_energy": "Au 79%, Se 16%"}, {"frequency_cm-1": 49, "symmetry": "B3g", "relative_intensity": null, "raman_active": true, "kinetic_energy": "Au 84%"}, {"frequency_cm-1": 54, "symmetry": "Au", "relative_intensity": null, "raman_active": false, "kinetic_energy": "La 53%, Se 47%"}, {"frequency_cm-1": 56, "symmetry": "B1u (∥ c)", "relative_intensity": 0, "raman_active": false, "kinetic_energy": "Au 51%, Se 25%, La 23%"}, {"frequency_cm-1": 59, "symmetry": "B2u (∥ b)", "relative_intensity": 0, "raman_active": false, "kinetic_energy": "Au 55%, La 20%, Se 19%"}, {"frequency_cm-1": 64, "symmetry": "B3g", "relative_intensity": null, "raman_active": true, "kinetic_energy": "Sr 74%, Se 21%"}, {"frequency_cm-1": 74, "symmetry": "B1g", "relative_intensity": null, "raman_active": true, "kinetic_energy": "Sr 62%, Se 36%"}, {"frequency_cm-1": 92, "symmetry": "B3u (∥ a)", "relative_intensity": 0, "raman_active": false, "kinetic_energy": "Sr 57%, La 34%"}, {"frequency_cm-1": 94, "symmetry": "Ag", "relative_intensity": null, "raman_active": true, "kinetic_energy": "Sr 78%, Se 16%"}, {"frequency_cm-1": 96, "symmetry": "B1u (∥ c)", "relative_intensity": 17, "raman_active": false, "kinetic_energy": "Sr 54%, Se 24%, La 21%"}, {"frequency_cm-1": 112, "symmetry": "B2u (∥ b)", "relative_intensity": 42, "raman_active": false, "kinetic_energy": "Sr 68%, Se 24%"}, {"frequency_cm-1": 116, "symmetry": "B2g", "relative_intensity": null, "raman_active": true, "kinetic_energy": "Se 100%"}, {"frequency_cm-1": 117, "symmetry": "B2u (∥ b)", "relative_intensity": 6, "raman_active": false, "kinetic_energy": "La 63%, Se 28%"}, {"frequency_cm-1": 123, "symmetry": "Au", "relative_intensity": null, "raman_active": false, "kinetic_energy": "Se 53%, La 47%"}, {"frequency_cm-1": 126, "symmetry": "B1g", "relative_intensity": null, "raman_active": true, "kinetic_energy": "Se 87%"}, {"frequency_cm-1": 128, "symmetry": "B1u (∥ c)", "relative_intensity": 100, "raman_active": false, "kinetic_energy": "Se 54%, La 41%"}, {"frequency_cm-1": 130, "symmetry": "B3u (∥ a)", "relative_intensity": 44, "raman_active": false, "kinetic_energy": "Se 71%, La 26%"}, {"frequency_cm-1": 133, "symmetry": "B1g", "relative_intensity": null, "raman_active": true, "kinetic_energy": "Se 73%, Sr 26%", "motion": "stretches Au–Se"}, {"frequency_cm-1": 133, "symmetry": "B3g", "relative_intensity": null, "raman_active": true, "kinetic_energy": "Se 87%"}, {"frequency_cm-1": 134, "symmetry": "B3u (∥ a)", "relative_intensity": 98, "raman_active": false, "kinetic_energy": "Se 66%, Sr 25%", "motion": "stretches Au–Se"}, {"frequency_cm-1": 143, "symmetry": "Ag", "relative_intensity": null, "raman_active": true, "kinetic_energy": "Se 83%, Sr 16%"}, {"frequency_cm-1": 151, "symmetry": "B1u (∥ c)", "relative_intensity": 16, "raman_active": false, "kinetic_energy": "Se 65%, La 33%"}, {"frequency_cm-1": 152, "symmetry": "Ag", "relative_intensity": null, "raman_active": true, "kinetic_energy": "Se 91%", "motion": "stretches Au–Se"}, {"frequency_cm-1": 157, "symmetry": "B3g", "relative_intensity": null, "raman_active": true, "kinetic_energy": "Se 90%"}, {"frequency_cm-1": 157, "symmetry": "B2u (∥ b)", "relative_intensity": 49, "raman_active": false, "kinetic_energy": "Se 69%, La 28%"}, {"frequency_cm-1": 166, "symmetry": "B1u (∥ c)", "relative_intensity": 1, "raman_active": false, "kinetic_energy": "Se 64%, La 27%", "motion": "stretches Au–Se"}, {"frequency_cm-1": 171, "symmetry": "B3g", "relative_intensity": null, "raman_active": true, "kinetic_energy": "Se 88%", "motion": "stretches Au–Se"}, {"frequency_cm-1": 172, "symmetry": "B2u (∥ b)", "relative_intensity": 8, "raman_active": false, "kinetic_energy": "Se 71%, La 16%", "motion": "stretches Au–Se"}, {"frequency_cm-1": 175, "symmetry": "B2u (∥ b)", "relative_intensity": 2, "raman_active": false, "kinetic_energy": "Se 54%, La 43%"}, {"frequency_cm-1": 179, "symmetry": "Ag", "relative_intensity": null, "raman_active": true, "kinetic_energy": "Se 94%", "motion": "stretches Au–Se"}]}, "ground_state": {"method": "r²SCAN+rVV10", "program": "dft", "energy_above_hull_meV_per_atom": 69, "magnetic_order": "none"}, "notes_on_the_results": {"notes": ["The second strongest line, at 134 cm⁻¹, is 98% as strong as the strongest, so a small error could make them change places.", "The Born charges, as means over directions and each element's atoms, are 2.88 for Sr, 3.78 for La, 0.69 for Au and −2.45 for Se. A line's dipole needn't follow from the mean Born charges, since their principal values run from 2.32 to 4.74 for La and from −2.92 to −1.93 for Se."]}, "run_times": {"this_property": ["r²SCAN+rVV10 finite-difference Γ-point phonons with their ground state (12 atoms, 81 k-points): 1.9 min on 16 vCPUs (AMD EPYC).", "r²SCAN DFPT permittivity and Born charges with their ground state (12 atoms, 81 k-points, further k-points of its own for the field's response): 43 s on 16 vCPUs (AMD EPYC).", "Together these used 43 vCPU-minutes."]}}